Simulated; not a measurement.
{"formula": "Zr2CuSb3", "space_group": "P-4m2", "property": "surface energy and work function", "of": {"face": "(1 0 0)", "termination": "half a plane of ZrSb2, with ZrCuSb at 1.96 Å beneath it as cut"}, "method": {"name": "r²SCAN on a slab", "program": "dft", "known_error": "In our r²SCAN tests, work functions were 0.2 eV too low on average and up to 0.7 (37 faces of 16 crystals), and five elements' mean surface energies within 21% of measurement; compounds' are untested."}, "notes": ["The surface stress is rough: in our test on one face of a metal, it went from 0.8 to 1.9 N/m with the mesh and the thickness.", "The cut leaves half of one plane on each side, and a face that ends in a whole plane can have very different values.", "The cut breaks 17.7 Zr–Sb (2.94 to 3.00 Å), 5.9 Cu–Sb (2.78 Å) and 2.9 Zr–Cu (3.00 Å) bonds per nm², for the two new faces together.", "The slab is bare and stoichiometric. A learned potential (PET-OMat) chose its cut and starting positions, from which r²SCAN relaxed it. A reconstruction may have been missed, and no other thickness was tried.", "The values leave out spin–orbit coupling."], "caution": "Some of these results are doubtful; see the notes after them.", "values": {"surface_energy_J_per_m2": 1.19, "work_function_eV": 4.4, "tensile_surface_stress_averaged_over_directions_N_per_m": -1.3, "outer_atoms_move_out_from_slab_middle_A": {"Zr": -1.04, "Sb": {"least": -0.6, "greatest": 0.0}}}, "structure": {"cell": {"a": 3.926, "c": 8.633}, "sites": [["Zr", "2g", 0, 0.5, 0.2634], ["Cu", "1a", 0, 0, 0], ["Sb", "1b", 0.5, 0.5, 0], ["Sb", "2g", 0, 0.5, 0.623]], "relaxed_in": "r²SCAN", "starting_structure": "a measured one from the Crystallography Open Database", "slab": {"atoms": 48, "thickness_A": 15.7, "surface_cell": {"a": 7.85, "b": 9.48, "gamma": 65.5}}}, "ground_state": {"method": "r²SCAN", "program": "dft", "energy_above_hull_meV_per_atom": 65, "magnetic_order": "none"}, "notes_on_the_results": {"notes": ["Relaxing forms new Cu–Sb bonds of 2.57 Å in place of severed ones.", "It moves Sb atoms by up to 2.4 Å, so the values are of a face that has rearranged, and may no longer end as it was cut.", "Another cut of this face gives 1.32 J/m², as the mean of its two sides.", "Another cut of this face, which the learned potential puts about as low or lower, wasn't calculated to the end or failed a check."]}, "run_times": {"this_property": ["The learned potential PET-OMat, first guess at the structure, which DFT may not use (6 atoms): 12 s on 4 vCPUs (AMD EPYC).", "The learned potential PET-OMat, screening and relaxations of candidate slabs, 3 runs (at most 112 atoms): from 70 s (1 face) to 4.0 min (12 faces) on 16 vCPUs (AMD EPYC), summing to 6.3 min.", "r²SCAN relaxation in a fixed cell, 6 runs (cell with vacuum): from 20 s (12 atoms, 100 k-points, 4 steps) to 5.5 min (48 atoms, 20 k-points, 9 steps) on 16 vCPUs (AMD EPYC), summing to 16 min.", "r²SCAN single point, 4 runs: from 24 s (12 atoms, 196 k-points, cell with vacuum) to 64 s (6 atoms, 1,596 k-points) on 4 vCPUs (AMD EPYC), summing to 2.5 min.", "r²SCAN single point, 7 runs: from 50 s (12 atoms, 714 k-points) to 3.9 min (48 atoms, 42 k-points, cell with vacuum) on 16 vCPUs (AMD EPYC), summing to 15 min.", "Together these used 10 vCPU-hours.", "These runs were for 6 cuts of its faces together."]}}